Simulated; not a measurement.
{"formula": "RbNpCl6", "space_group": "P-31c", "property": "magnetic ordering temperature, exchange couplings and magnons", "method": {"name": "r²SCAN+U (U = 1 eV on Np) fit to collinear orders' energies, with a classical Monte Carlo", "program": "The DFT code and UppASD 6.0.2", "known_error": "Our tests had too few crystals with such spins to give its error."}, "notes": ["These values belong to the calculated collinear order, which may well not be the real one, and another order would have others.", "The couplings are from the energies of collinear orders, with the relaxed crystal held. 9 runs were made, in cells of up to 32 atoms. The k-meshes have 8 to 32 points.", "The Curie–Weiss temperature is much rougher than an ordering temperature, and can have the wrong sign where couplings compete.", "With the same couplings, quantum spins S would have mean-field and Curie–Weiss temperatures (S + 1)/S times as large as these classical ones.", "With a U the couplings and magnons may still be too strong. Classical spins order too low, which can hide that in the temperature.", "The remaining notes are on the crystal's structure and ground state.", "The ground state's moments on neptunium are the spins alone, without the orbital moments that spin–orbit coupling brings. The real moments on neptunium, and their order, may be quite different, or they may vanish.", "With spin–orbit coupling a gap in r²SCAN+U is usually too narrow, so it needn't be nearer the real one than the gap without.", "r²SCAN+U can choose the wrong magnetic order, or give one to a crystal that really has none."], "caution": "Some of these results are doubtful; see the notes after them.", "values": {"neel_temperature_K": null}, "structure": {"cell": {"a": 6.96, "c": 13.081}, "sites": [["Rb", "2c", "1/3", "2/3", 0.25], ["Np", "2b", 0, 0, 0], ["Cl", "12i", 0.0706, 0.3237, 0.6126]], "relaxed_in": "r²SCAN+U (U = 1 eV on Np)", "starting_structure": "a calculated one from the Alexandria database"}, "ground_state": {"method": "r²SCAN+U", "program": "dft", "energy_above_hull_meV_per_atom": 29, "magnetic_order": "antiferromagnetic", "kind_of_order_is_decided_in_this_method": false}, "notes_on_the_results": {"notes": ["Because of the f moments of Np, none of the figures below is given as a value.", "They are fitted to E = −Σ J e·e over pairs of unit vectors, so a positive J favours parallel spins. There are 2 couplings, out to 7.0 Å, which take in those of longer bonds. The fit misses the energies by 0.01 meV per spin, where those energies span 0.41 meV per spin. The spins are Np 2.0 μB, by the orders' net moments. Spin–orbit coupling is left out, and the functional describes the f moments of Np badly, so what follows may be far from the truth.", "The chief couplings in meV, each with the first atom's number of such neighbours and how their spins lie: Np–Np −0.04 (2 at 6.54 Å, opposed), −0.08 (6 at 6.96 Å, 67% opposed).", "All of one atom's couplings add up to: Np +0.25 meV. In such a sum each counts as positive where it favours this order. In the model, parallel spins lie 0.41 meV per spin above this order, with the structure held.", "Cooled in UppASD, the model ends in a spiral or canted state, 0.04 meV per spin below this order. That gain is 24.2% of the cooled state's energy. In that state the Np–Np pairs at 6.96 Å that are parallel in this order have a mean cosine of −0.50, and the Np–Np pairs at 6.96 Å that are opposed in this order have a mean cosine of −0.50.", "In a classical Monte Carlo (UppASD) the cooled state orders at 0.71 K, against 1.3 K in mean field. That state isn't the collinear order that was calculated. The Curie–Weiss temperature is −2.2 K for these classical spins.", "The remaining notes are on the crystal's structure and ground state.", "The magnetic order is undecided, since the lowest states are too close to rank with confidence.", "The gap depends on the order: in r²SCAN+U and on the same k-points, another state, with a net moment of 2.0 μB per formula unit, has a gap that is 0.10 eV narrower.", "The ground state's band edges weren't searched for again with spin–orbit coupling, so its gap with that may be too wide."]}, "run_times": {"this_property": ["r²SCAN+U single point, 7 runs (32 atoms, spin-polarised): from 37 s (8 k-points) to 2.0 min (16 k-points) on 16 vCPUs, summing to 9.2 min.", "r²SCAN+U single point, 2 runs (16 atoms, 32 k-points, spin-polarised): 2.2 to 2.8 min each on 4 vCPUs (Intel Xeon).", "UppASD, classical Heisenberg Monte Carlo temperature scan with the model's ground state (4 spins and 16 couplings per cell, supercells of some thousands of spins): 29 s on 16 vCPUs (AMD EPYC).", "Together these used 2.9 vCPU-hours."]}}